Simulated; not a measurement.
{"formula": "C26H38Ge2N4", "space_group": "P-1", "property": "band gap", "method": {"name": "HSE06, without phonons or spin–orbit coupling, but for the values that name the coupling", "program": "dft", "known_error": ""}, "notes": ["HSE06's band edges were sought on its k-mesh, at points where the ground state's bands lie at or near their edges, and where its own levels pointed to a narrower gap. So a place that symmetry doesn't fix is usually taken from those bands, and is only rough.", "Coordinates of k are in the reciprocal axes of the conventional cell."], "structure": {"cell": {"a": 5.765, "b": 6.193, "c": 18.232, "alpha": 98.64, "beta": 91.24, "gamma": 99.88}, "sites": [["N", "2i", 0.0379, 0.0924, 0.3807], ["N", "2i", 0.1039, 0.1411, 0.7427], ["H", "2i", 0.0282, 0.4814, 0.5824], ["H", "2i", 0.0773, 0.8249, 0.838], ["H", "2i", 0.1045, 0.1524, 0.4962], ["H", "2i", 0.1189, 0.4969, 0.2152], ["H", "2i", 0.1078, 0.8827, 0.936], ["H", "2i", 0.1828, 0.6587, 0.1091], ["H", "2i", 0.2093, 0.8929, 0.0632], ["H", "2i", 0.2094, 0.4371, 0.8163], ["H", "2i", 0.2244, 0.6552, 0.5338], ["H", "2i", 0.2001, 0.2796, 1.002], ["H", "2i", 0.2397, 0.9288, 0.1614], ["H", "2i", 0.22, 0.5018, 0.9505], ["H", "2i", 0.296, 0.3239, 0.4461], ["H", "2i", 0.3577, 0.9353, 0.8823], ["H", "2i", 0.4053, 0.2491, 0.8114], ["H", "2i", 0.4087, 0.9771, 0.4534], ["H", "2i", 0.4439, 0.3382, 0.9468], ["H", "2i", 0.4397, 0.4077, 0.2901], ["H", "2i", 0.4079, 0.3493, 0.5925], ["Ge", "2i", 0.2018, 0.8931, 0.6885], ["C", "2i", 0.0394, 0.5772, 0.5363], ["C", "2i", 0.0752, 0.7856, 0.2921], ["C", "2i", 0.1112, 0.2445, 0.449], ["C", "2i", 0.1216, 0.1756, 0.8833], ["C", "2i", 0.143, 0.8261, 0.1125], ["C", "2i", 0.1567, 0.9196, 0.3612], ["C", "2i", 0.1695, 0.9411, 0.8849], ["C", "2i", 0.1782, 0.6008, 0.2676], ["C", "2i", 0.2179, 0.2603, 0.8124], ["C", "2i", 0.2539, 0.3329, 0.9494], ["C", "2i", 0.3436, 0.8708, 0.4019], ["C", "2i", 0.3611, 0.5514, 0.3097], ["C", "2i", 0.4455, 0.687, 0.3761]], "relaxed_in": "r²SCAN+rVV10", "starting_structure": "a measured one from the Crystallography Open Database"}, "values": {"band_gap_eV": 3.07, "gap_type": "indirect", "valence_top_at": "zone-boundary point k = (0, 0.5, 0)", "conduction_bottom_at": "zone-boundary point k = (0.5, −0.5, 0)", "least_direct_gap_eV": 3.43, "least_direct_gap_at": "near k = (0.06, −0.48, 0.03)", "band_gap_with_spin_orbit_eV": 3.07}, "ground_state": {"method": "r²SCAN+rVV10", "program": "dft", "energy_above_hull_meV_per_atom": 110, "band_gap_eV": 2.45, "magnetic_order": "none"}, "notes_on_the_results": {"notes": ["Spin–orbit coupling doesn't change the gap in r²SCAN on this structure, and so is taken not to change HSE06's."]}, "run_times": {"this_property": ["HSE06 single point with band energies (70 atoms, 16 k-points, bands at 5 k-points): 51 s on 32 vCPUs (Intel Xeon).", "r²SCAN single point, 2 runs (70 atoms): 6 s (16 k-points) and 14 s (72 k-points) on 16 vCPUs (AMD EPYC).", "r²SCAN single point with band energies, 3 runs (70 atoms, 16 k-points): from 8 s (bands at 15 k-points) to 26 s (bands at 60 k-points) on 16 vCPUs, summing to 50 s.", "r²SCAN+SOC single point with band energies (70 atoms, 16 k-points, with a search for the band edges over many further k-points): 18 s on 16 vCPUs (AMD EPYC).", "Together these used 51 vCPU-minutes.", "Of these, the runs added for a study of the band edges with spin–orbit coupling (methods run: r²SCAN, r²SCAN+SOC) used 23 vCPU-minutes.", "A calculation may also rest on runs that weren't added for it."]}}